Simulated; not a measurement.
{"formula": "Ta2Ni9Cu", "space_group": "P4/mmm", "property": "electric field gradients and quadrupole couplings", "method": {"name": "r²SCAN", "program": "dft", "known_error": "In our tests on 74 crystals, none a known magnet or with a U, 83 quadrupole couplings lay typically 10% from the measured ones, but small ones can be far off, and in four salts with nearly degenerate d orbitals Fe's Mössbauer splittings were mostly 1.6 to 3 times too large."}, "notes": ["Spin–orbit coupling is left out, which can move the gradients at and beside Ta. In our tests it moved some heavy elements' by next to nothing, and Bi's in Bi₂Se₃ by over half.", "The gradients are those of the magnetic state, whose order, uneven filling of the orbitals or slight distortion can give a site a gradient or an asymmetry that the structure's symmetry forbids."], "caution": "Some of these results are doubtful; see the notes after them.", "structure": {"cell": {"a": 3.605, "c": 10.676}, "sites": [["Ta", "2g", 0, 0, 0.3228], ["Ni", "1c", 0.5, 0.5, 0], ["Ni", "2e", 0, 0.5, 0.5], ["Ni", "2h", 0.5, 0.5, 0.3325], ["Ni", "4i", 0, 0.5, 0.1617], ["Cu", "1a", 0, 0, 0]], "relaxed_in": "r²SCAN", "starting_structure": "a calculated one from the Alexandria database"}, "values": {"sites": null}, "ground_state": {"method": "r²SCAN", "program": "dft", "energy_above_hull_meV_per_atom": 14, "magnetic_order": "ferromagnetic", "kind_of_order_is_decided_in_this_method": false}, "notes_on_the_results": {"notes": ["The gradients are for atoms at rest. Vzz is the tensor's principal value of largest size, in 10²¹ V/m², and η its asymmetry. C_Q is the size of eQVzz/h, for ⁶³Cu, which has spin 3/2 and Q = −220 mb (Stone, IAEA, INDC(NDS)-0833, 2021). A site's number counts its element's sites in the structure's order. None is given as a value, since a gradient at Cu didn't settle.", "The gradient at Cu didn't settle, since its Vzz of about −0.14 changes by 0.05 on a coarser mesh of k-points.", "Vzz at other sites: Ta +0.22, Ni1 −0.58, Ni2 −2.53, Ni3 −3.66, Ni4 −2.24.", "At another element's site that isn't called unsure, a coarser mesh of k-points may change the gradient by up to a quarter, or by 0.04 × 10²¹ V/m² where it is small.", "The remaining notes are on the crystal's structure and ground state.", "The magnetic order is undecided, since the lowest states are too close to rank with confidence. DFT often gives a metal weak moments that the real one lacks, so this one's may not be real."]}, "run_times": {"this_property": ["r²SCAN single point with electric field gradients, 2 runs (12 atoms, spin-polarised): 54 s (600 k-points) and 2.1 min (1,296 k-points) on 16 vCPUs (AMD EPYC)."]}}